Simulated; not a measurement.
{"formula": "YMg2Cu9", "space_group": "P6_3/mmc", "property": "orbital make-up of the electronic states", "method": {"name": "r²SCAN, with Löwdin's projections of the states", "program": "our DFT code", "known_error": "In our tests on 61 crystals, our DFT code and VASP agreed within 0.05 eV on a centre and 1 point on a share nine times in ten, but another choice of orbitals often changes a share by 10 to 60% of itself, and typically moves a centre by 0.1 eV, or by 0.3 for an early metal's d and 0.7 for a metal's p."}, "notes": ["Our DFT code projects the states on free atoms' orbitals, made orthogonal by Löwdin's method, and our own script averages over energy, so counts and shares are approximate.", "A shell's centre is the mean energy of the middle 80% of its filled states, over all its element's atoms, and its marks are the means around their 10% and 90% points. Its count includes its share of the bonds, so a formally empty shell has one too.", "Energies are from the Fermi level, and states are counted down to −12 eV, or −17 for Y 4d. A shell may have gaps between its marks, so its centre is a mean and needn't be a level. Weight in a distant band can pull a mark far out, and the centre too.", "Densities of states are of both spins, and are converged to about 5%, except beside narrow peaks and in dips. Those at the Fermi level are averaged over about 0.1 eV, so beside a steep edge they take in its tail.", "The d shell of Y is wide enough to take in part of the neighbours' states, so its weight in the filled states and at the Fermi level can be too high."], "caution": "Some of these results are doubtful; see the notes after them.", "structure": {"cell": {"a": 4.965, "c": 16.014}, "sites": [["Y", "2c", "1/3", "2/3", 0.25], ["Mg", "4f", "1/3", "2/3", 0.0324], ["Cu", "2a", 0, 0, 0], ["Cu", "2b", 0, 0, 0.25], ["Cu", "2d", "1/3", "2/3", 0.75], ["Cu", "12k", 0.1678, 0.3356, 0.6234]], "relaxed_in": "r²SCAN", "starting_structure": "a calculated one from the Materials Project"}, "values": {"filled_shells": {"Y 4d": {"electrons_per_atom": 2.4, "centre_eV": -2.8, "lower_mark_eV": -5.6, "upper_mark_eV": -0.2}, "Cu 3d": {"electrons_per_atom": 9.8, "centre_eV": -3.2, "lower_mark_eV": -4.4, "upper_mark_eV": -2.1}}, "states_at_the_fermi_level_per_eV_per_atom": 0.39, "mean_states_per_eV_per_atom_in_ranges_from_the_fermi_level": {"−1.5 to 0 eV": 0.37, "−0.3 to 0 eV": 0.43, "0 to 0.3 eV": 0.43, "0 to 1.5 eV": 0.36}, "shares_at_the_fermi_level_percent": {"Y 4d": 20, "Cu 3d": 20, "the rest": 60}, "states_at_the_fermi_level_per_eV_per_atom_of_its_element": {"Y 4d": 0.94, "Cu 3d": 0.1}}, "ground_state": {"method": "r²SCAN", "program": "our DFT code", "energy_above_hull_meV_per_atom": 0, "magnetic_order": "none"}, "notes_on_the_results": {"notes": ["Within 1.5 eV of the Fermi level the density of states, per eV and atom and averaged over about 0.1 eV, is highest (0.49) at +0.20 eV. Within 1.5 eV of the Fermi level it is lowest (0.19) at the upper end of that range.", "The rest of the states lies in shells that aren't named, such as most elements' outer s, or in no orbital, as between the atoms. At the Fermi level it is so large that the named shells are a poor description. Most metals' empty p shells aren't projected on, so their neighbours' counts and shares take in part of that weight."]}, "run_times": {"this_property": ["Our DFT code, r²SCAN single point with density of states (24 atoms, 192 k-points, 900-point k-mesh for the density of states): 52 s on 16 vCPUs (AMD EPYC)."]}}